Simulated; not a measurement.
{"formula": "Ag5InCl12", "space_group": "P-1", "property": "orbital make-up of the electronic states", "method": {"name": "r²SCAN+rVV10, with Löwdin's projections of the states", "program": "our DFT code", "known_error": "In our tests on 61 crystals, our DFT code and VASP agreed within 0.05 eV on a centre and 1 point on a share nine times in ten, but another choice of orbitals often changes a share by 10 to 60% of itself, and typically moves a centre by 0.1 eV, or by 0.3 for an early metal's d and 0.7 for a metal's p."}, "notes": ["Our DFT code projects the states on free atoms' orbitals, made orthogonal by Löwdin's method, and our own script averages over energy, so counts and shares are approximate.", "A shell's centre is the mean energy of the middle 80% of its filled states, over all its element's atoms, and its marks are the means around their 10% and 90% points. Its count includes its share of the bonds, so a formally empty shell has one too.", "Energies are from the valence-band top, and states are counted down to −12 eV, or −17 for In 5s, In 5p and Cl 3p. A shell may have gaps between its marks, so its centre is a mean and needn't be a level. Weight in a distant band can pull a mark far out, and the centre too.", "The shares of the highest filled and the lowest empty state are means over any states that are degenerate with them. Those within 0.3 eV can differ, since a flatter band nearby can outweigh that state.", "The rest of the states lies in shells that aren't named, such as most elements' outer s, or in no orbital, as between the atoms. Most metals' empty p shells aren't projected on, so their neighbours' counts and shares take in part of that weight.", "These states are calculated without spin–orbit coupling, which would split In 5p.", "The remaining notes are on the crystal's structure and ground state.", "Without a U, the gap in r²SCAN+rVV10 of a compound with moments on an open d shell can be several times too narrow.", "r²SCAN+rVV10 can choose the wrong magnetic order, or give one to a crystal that really has none."], "caution": "The crystal's structure or ground state is in some doubt; see the notes after the results.", "structure": {"cell": {"a": 6.938, "b": 10.884, "c": 12.191, "alpha": 107.31, "beta": 99.04, "gamma": 90.01}, "sites": [["Ag", "2i", 0.2491, 0.0836, 0.4996], ["Ag", "2i", 0.2495, 0.0845, 0.0002], ["Ag", "2i", 0.2493, 0.4156, 0.0003], ["Ag", "2i", 0.2504, 0.4161, 0.4998], ["Ag", "2i", 0.2497, 0.7499, 0.4998], ["In", "2i", 0.2507, 0.7498, 0.9994], ["Cl", "2i", 0.0368, 0.2106, 0.8815], ["Cl", "2i", 0.0765, 0.8699, 0.8715], ["Cl", "2i", 0.0766, 0.5443, 0.8715], ["Cl", "2i", 0.1635, 0.6249, 0.6253], ["Cl", "2i", 0.1636, 0.2918, 0.6269], ["Cl", "2i", 0.1639, 0.9597, 0.6269], ["Cl", "2i", 0.3363, 0.208, 0.3727], ["Cl", "2i", 0.336, 0.5402, 0.3727], ["Cl", "2i", 0.3368, 0.875, 0.3744], ["Cl", "2i", 0.424, 0.6298, 0.1277], ["Cl", "2i", 0.4242, 0.9552, 0.1277], ["Cl", "2i", 0.4618, 0.2899, 0.1197]], "relaxed_in": "r²SCAN+rVV10", "starting_structure": "a calculated one from the Alexandria database"}, "values": {"filled_shells": {"Ag 4d": {"electrons_per_atom": 9.6, "centre_eV": -3.1, "lower_mark_eV": -4.7, "upper_mark_eV": -1.2}, "In 5s": {"electrons_per_atom": 0.8, "centre_eV": -7.24, "lower_mark_eV": -15.6, "upper_mark_eV": -4.7}, "In 5p": {"electrons_per_atom": 1.4, "centre_eV": null, "lower_mark_eV": null, "upper_mark_eV": -2.7}, "Cl 3p": {"electrons_per_atom": 5.4, "centre_eV": -2.71, "lower_mark_eV": -4.7, "upper_mark_eV": -0.8}}, "shares_within_0.3_eV_of_the_valence_band_top_percent": {"Cl 3p": 64, "Ag 4d": 35, "the rest": 1}, "shares_within_0.3_eV_of_the_conduction_band_bottom_percent": {"Cl 3p": 59, "Ag 4d": 39, "the rest": 1}, "shares_of_the_highest_filled_state_percent": {"Cl 3p": 72, "Ag 4d": 28}, "shares_of_the_lowest_empty_state_percent": {"Cl 3p": 60, "Ag 4d": 39, "the rest": 1}, "other_spins_edge_below_the_valence_band_top_eV": 0.04, "other_spins_edge_above_the_conduction_band_bottom_eV": 3.11, "top_and_bottom_have_opposite_spins": true}, "ground_state": {"method": "r²SCAN+rVV10", "program": "our DFT code", "energy_above_hull_meV_per_atom": 21, "magnetic_order": "ferromagnetic", "kind_of_order_is_decided_in_this_method": false}, "notes_on_the_results": {"notes": ["Part of In 5p lies far down, among the s bands, which pull its lower mark down to −15.2 eV, and can pull its centre too, which comes out at −8.52 eV, so neither is given as a value.", "The remaining notes are on the crystal's structure and ground state.", "The crystal's relaxation began in space group C2/m with 18 atoms in the primitive cell, and didn't keep that symmetry.", "The magnetic order is undecided, since the lowest states are too close to rank with confidence."]}, "run_times": {"this_property": ["Our DFT code, r²SCAN+rVV10 single point with density of states (72 atoms, 36 k-points, 120-point k-mesh for the density of states, spin-polarised): 60 min on 16 vCPUs (Intel Xeon)."]}}